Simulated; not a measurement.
{"formula": "Co2Ni3Cu", "space_group": "P-3m1", "property": "electric field gradients and quadrupole couplings", "method": {"name": "r²SCAN", "program": "our DFT code", "known_error": "In our tests on 74 crystals, none a known magnet or with a U, 83 quadrupole couplings lay typically 10% from the measured ones, but small ones can be far off, and in four salts with nearly degenerate d orbitals Fe's Mössbauer splittings were mostly 1.6 to 3 times too large."}, "notes": ["The gradients are for atoms at rest. Vzz is the tensor's principal value of largest size. A coupling is the size of eQVzz/h, for the isotope's tabulated quadrupole moment Q (Stone, IAEA, INDC(NDS)-0833, 2021). A site's number counts its element's sites in the structure's order.", "The gradient at Ni is less sure than the known error says. In our repeats of gradients over 0.3 × 10²¹ V/m² that passed our other checks, our DFT code's and VASP's sizes differed by over a quarter at 17 of 48 sites of Ni and 12 of 44 of Ir, against 4% of all others.", "The gradients are those of the magnetic state, whose order, uneven filling of the orbitals or slight distortion can give a site a gradient or an asymmetry that the structure's symmetry forbids. Where it makes a site's atoms differ, the largest is given. An NQR line leaves out the hyperfine field of that order, which would split it.", "The remaining notes are on the crystal's structure and ground state.", "r²SCAN puts the magnetic metals Cr, Fe and Co too low in energy beside many of their compounds, so one that has been made can seem unstable, most of all where that element is among its competing phases.", "r²SCAN can give a metal moments that are too large, or that the real one lacks, and can choose the wrong order."], "caution": "Some of these results are doubtful; see the notes after them.", "structure": {"cell": {"a": 4.944, "c": 6.094}, "sites": [["Co", "1a", 0, 0, 0], ["Co", "3e", 0.5, 0, 0], ["Ni", "6i", 0.1652, 0.8348, 0.3302], ["Cu", "2d", "1/3", "2/3", 0.6611]], "relaxed_in": "r²SCAN", "starting_structure": "a calculated one from the Alexandria database"}, "values": {"sites": {"Co1": {"Vzz_1e21_V_per_m2": 4.09, "asymmetry": 0.0, "isotope": "59Co", "quadrupole_coupling_size_MHz": 41.6, "highest_NQR_line_MHz": 8.91}, "Co2": {"Vzz_1e21_V_per_m2": -3.49, "asymmetry": 0.74, "isotope": "59Co", "quadrupole_coupling_size_MHz": 35.4, "highest_NQR_line_MHz": 7.14}, "Ni": {"Vzz_1e21_V_per_m2": 2.07, "asymmetry": 0.35, "isotope": "61Ni", "quadrupole_coupling_size_MHz": 8.1, "highest_NQR_line_MHz": 4.13}, "Cu": {"Vzz_1e21_V_per_m2": 1.58, "asymmetry": 0.0, "Vzz_axis": "along c", "isotope": "63Cu", "quadrupole_coupling_size_MHz": 8.4, "highest_NQR_line_MHz": 4.2}}}, "ground_state": {"method": "r²SCAN", "program": "our DFT code", "energy_above_hull_meV_per_atom": 70, "magnetic_order": "ferromagnetic"}, "notes_on_the_results": {"notes": ["By Löwdin's projections, Cu's d orbitals hold 9.73 electrons, and dxy + dx²−y² − (dxz + dyz)/2 − dz² is +0.02, with z along the axis of Vzz. These counts move charge from anions to cations, so they compare only between sites with like neighbours, and to about 0.03 electron. A positive imbalance makes Vzz more positive, but uneven p orbitals, which aren't counted, often outweigh it.", "At Co1, Co2 and Ni, a coarser mesh of k-points may change the gradient by up to a quarter, or by 0.04 × 10²¹ V/m² where it is small."]}, "run_times": {"this_property": ["Our DFT code, r²SCAN single point with electric field gradients, 2 runs (12 atoms, spin-polarised): 48 s (800 k-points) and 2.2 min (1,764 k-points) on 16 vCPUs (Intel Xeon).", "Our DFT code, r²SCAN single point (12 atoms, 800 k-points, spin-polarised): 86 s on 16 vCPUs (Intel Xeon).", "Together these used 71 vCPU-minutes."]}}